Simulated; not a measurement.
{"material": "amorphous Sb₁₂Ga₉Te₇₉", "family": "chalcogenide glasses", "design": {"Ge": 0, "As": 0, "Sb": 12, "Si": 0, "Ga": 9, "chalcogens": {"Te": 100}}, "nominal_atomic_percent": {"Sb": 12, "Ga": 9, "Te": 79.0}, "method": "One small cell of this glass, which a learned potential quenched from the melt. r²SCAN-D3 in the DFT code relaxed the atoms without spin, in a cell whose volume the potential had set, and HSE06 was run on the result. A gap lies between a cell's highest filled and lowest empty levels at Γ. The gap without tail states leaves about four orbitals per hundred atoms out of each band. The formation energy is from the elements' crystals, with no correction. The quench is many orders of magnitude faster than any real melt's, and the glass has no hydrogen or pores, so a deposited film may be denser or lighter. This composition may crystallise or unmix when it is really melted. In tests r²SCAN-D3 lowered the potential's resting cells by 20 to 75 meV/atom, so the potential's structures are approximate. No glass with Sb and without Ge was compared with measurements. In such selenides this potential has given Sb four Se at 2.72 Å, where measured Ge–Ga–Sb–Se glasses have three at 2.58 Å, so this network may be its artefact.", "check_against_measurements": "None of these values has been checked against measurements.", "atoms_in_the_cell": {"Ga": 6, "Sb": 10, "Te": 62}, "shows_crystalline_order": false, "formation_energy_ev_per_atom": -0.018, "r2scan_gap_ev": 0.351, "r2scan_gap_without_tail_states_ev": 0.883, "hse06_gap_ev": 0.545, "hse06_gap_without_tail_states_ev": 1.174, "relaxation": {"converged": true, "steps": 19, "energy_change_ev": -2.869, "largest_force_left_ev_per_angstrom": 0.04}, "structure_from_the_learned_potential": {"cubic_cell_side_angstrom": 13.971, "positions_angstrom": {"Ga": [[4.221, 9.8, 11.958], [6.435, 12.718, 4.105], [10.57, 8.508, 12.588], [7.247, 11.186, 12.34], [7.108, 7.765, 10.912], [0.775, 2.082, 13.95]], "Sb": [[8.343, 3.856, 4.901], [12.7, 12.601, 4.17], [9.82, 2.913, 8.556], [6.874, 2.438, 13.856], [9.821, 9.802, 8.79], [2.571, 3.348, 7.72], [2.24, 13.602, 5.805], [4.103, 13.839, 12.699], [11.277, 6.231, 6.27], [12.841, 5.399, 10.575]], "Te": [[12.281, 10.92, 1.507], [5.874, 0.629, 7.588], [1.349, 12.913, 3.207], [2.541, 10.955, 13.701], [5.172, 6.007, 10.7], [11.962, 8.218, 2.344], [12.956, 0.153, 0.409], [8.994, 11.949, 4.017], [3.522, 9.746, 4.731], [13.243, 9.94, 5.852], [7.305, 8.053, 5.632], [6.416, 8.842, 13.271], [5.396, 2.067, 11.425], [8.368, 1.85, 2.61], [11.799, 1.101, 2.712], [5.255, 4.189, 7.389], [9.526, 8.021, 0.979], [0.712, 12.288, 12.063], [7.009, 9.399, 8.833], [9.839, 10.936, 11.742], [3.107, 1.422, 0.987], [9.082, 0.862, 12.908], [3.148, 7.881, 10.51], [9.534, 11.731, 1.31], [9.994, 1.803, 5.985], [5.376, 11.748, 10.533], [13.962, 3.171, 4.831], [13.507, 0.4, 6.597], [9.318, 13.803, 9.718], [8.777, 5.463, 7.571], [6.492, 12.967, 0.271], [10.162, 8.872, 5.741], [13.252, 12.203, 8.513], [0.396, 6.008, 4.773], [11.063, 2.706, 12.091], [4.507, 6.68, 6.352], [5.438, 12.1, 6.461], [2.533, 7.838, 1.099], [7.899, 5.034, 13.44], [10.379, 5.313, 3.674], [1.19, 8.965, 3.277], [10.7, 4.532, 0.16], [13.194, 8.092, 12.768], [12.1, 13.917, 10.407], [6.575, 7.806, 2.976], [1.02, 1.862, 11.312], [5.803, 5.155, 2.994], [2.714, 2.526, 4.866], [1.694, 6.576, 7.22], [2.376, 5.118, 1.889], [12.984, 7.597, 8.711], [13.8, 9.851, 10.667], [12.548, 3.651, 8.334], [9.61, 6.896, 10.744], [1.654, 4.515, 10.85], [13.848, 4.429, 0.749], [3.331, 0.703, 8.733], [1.86, 10.629, 6.88], [5.871, 1.31, 3.677], [4.981, 5.202, 0.253], [5.14, 11.352, 2.277], [9.46, 12.284, 7.381]]}}, "structure_relaxed_by_dft": {"cubic_cell_side_angstrom": 13.971, "positions_angstrom": {"Ga": [[4.11, 9.814, 11.935], [6.606, 12.96, 3.94], [10.222, 8.592, 12.661], [7.066, 11.195, 12.247], [7.131, 7.624, 10.645], [0.65, 1.956, 13.944]], "Sb": [[8.685, 4.001, 4.605], [12.55, 12.408, 4.553], [9.535, 3.3, 8.659], [6.742, 2.429, 13.759], [9.982, 9.566, 8.512], [3.061, 3.179, 7.472], [2.352, 13.357, 5.815], [3.8, 0.18, 12.466], [11.583, 6.243, 6.398], [12.997, 5.199, 10.538]], "Te": [[12.149, 10.927, 1.802], [6.092, 0.465, 7.988], [1.04, 12.899, 3.28], [2.66, 10.896, 13.881], [5.114, 5.933, 10.517], [11.625, 8.07, 2.258], [12.711, 0.196, 0.409], [8.969, 11.911, 4.078], [3.634, 9.48, 4.681], [13.361, 9.97, 6.101], [6.542, 8.355, 5.703], [6.346, 8.773, 13.014], [5.44, 2.168, 11.283], [8.981, 2.034, 2.404], [11.925, 1.123, 2.844], [5.907, 3.37, 7.192], [9.163, 8.106, 1.111], [0.795, 12.108, 12.232], [7.156, 9.334, 8.609], [9.647, 11.041, 11.783], [2.966, 1.367, 1.055], [9.112, 0.946, 12.84], [3.027, 7.783, 10.633], [9.602, 11.822, 1.351], [9.219, 1.785, 6.298], [5.164, 11.755, 10.495], [0.316, 3.292, 4.701], [13.693, 0.366, 6.693], [9.267, 13.788, 9.578], [8.89, 5.74, 7.236], [6.287, 12.971, 0.167], [10.476, 8.839, 5.634], [13.292, 12.483, 8.819], [0.842, 6.088, 4.882], [10.732, 3.051, 12.156], [4.938, 6.197, 6.429], [5.583, 12.301, 6.271], [2.18, 7.894, 0.937], [7.774, 5.033, 13.517], [11.347, 4.732, 3.977], [1.109, 9.034, 3.238], [10.677, 4.5, 0.556], [12.852, 8.371, 13.021], [12.024, 0.072, 10.592], [5.605, 8.137, 2.773], [1.099, 1.719, 11.307], [5.1, 5.392, 3.096], [3.04, 2.505, 4.732], [1.818, 6.848, 7.431], [2.087, 5.129, 1.737], [13.38, 7.446, 8.844], [13.937, 9.772, 10.857], [12.34, 3.519, 8.314], [9.615, 6.798, 10.849], [1.759, 4.404, 10.87], [13.774, 4.489, 0.165], [3.356, 0.582, 8.698], [2.098, 10.721, 6.982], [6.321, 1.514, 3.418], [4.964, 5.215, 0.227], [5.11, 11.528, 2.332], [9.77, 12.209, 7.375]]}}, "run_times": ["a learned potential's quench at 0.5 K/ps in LAMMPS, 4 melts to a run, 4 runs (400 atoms): 5,370 to 6,737 s each on 4 vCPUs (AMD EPYC).", "a learned potential's quench of 6 small cells in LAMMPS (78 atoms): 255 s on 4 vCPUs (AMD EPYC).", "r²SCAN-D3 relaxation, 6 runs (77 to 82 atoms): 207 to 612 s each on 16 vCPUs (AMD EPYC, Intel Xeon).", "r²SCAN-D3 single point, 6 runs (77 to 82 atoms): 11 to 23 s each on 16 vCPUs (AMD EPYC).", "HSE06 single point, 6 runs (77 to 82 atoms): 30 to 58 s each on 16 vCPUs (AMD EPYC)."]}